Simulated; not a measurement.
{"formula": "Y2Si2O7", "space_group": "P2_1/m", "property": "Bader charges", "method": {"name": "r²SCAN, with Bader's analysis of the density", "program": "our DFT code", "known_error": "In our tests on over 100 crystals, our DFT code's and VASP's mean charges of an element differed by 0.01 e in the median, and by about 0.3 e at most, in perchlorates, where our DFT code's match a calculation with all the electrons."}, "notes": ["Sites are numbered by element in the order of the structure's list, and are given only where an element's atoms differ by 0.05 e or more.", "A Bader charge is not an oxidation state: in a salt it's usually smaller, and in an alloy it also counts how the atoms share the space.", "Our own script averages the atoms' charges, and gives any maximum of the density on a bond between two like atoms of a non-metal or metalloid to those atoms.", "The remaining notes are on the crystal's structure and ground state.", "The gap in r²SCAN is typically 20 to 30% too narrow, by our tests."], "caution": "The crystal's structure or ground state is in some doubt; see the notes after the results.", "structure": {"cell": {"a": 5.061, "b": 8.052, "c": 7.369, "beta": 106.94}, "sites": [["Y", "2a", 0, 0, 0], ["Y", "2d", 0.5, 0, 0.5], ["Si", "2e", 0.0246, 0.25, 0.6057], ["Si", "2e", 0.6011, 0.25, 0.1829], ["O", "2e", 0.3154, 0.25, 0.5568], ["O", "2e", 0.758, 0.25, 0.414], ["O", "2e", 0.819, 0.25, 0.0611], ["O", "4f", 0.0361, 0.58, 0.2982], ["O", "4f", 0.4223, 0.0822, 0.1703]], "relaxed_in": "r²SCAN", "starting_structure": "a calculated one from the Materials Project"}, "values": {"mean_charges_e": {"Y": 2.34, "Si": 3.32, "O": -1.62}, "charges_of_unlike_sites_e": {"O1": -1.6, "O2": -1.69, "O3": -1.61, "O4": -1.6, "O5": -1.6}, "mean_basin_volumes_Å3": {"Y": 12.7, "Si": 2.8, "O": 16.1}}, "ground_state": {"method": "r²SCAN", "program": "our DFT code", "energy_above_hull_meV_per_atom": 33, "magnetic_order": "none"}, "notes_on_the_results": {"notes": ["The remaining notes are on the crystal's structure and ground state.", "The crystal lies 33 meV per atom above another structure of this formula, a measured one (COD 2013549) in space group C2/m."]}, "run_times": {"this_property": ["Our DFT code, r²SCAN single point with Bader charges (22 atoms, 144 k-points): 10 s on 16 vCPUs (AMD EPYC)."]}}